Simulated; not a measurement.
{"formula": "Zr2CoH5", "space_group": "P4/ncc", "property": "magnetic moments under pressure", "method": {"name": "r²SCAN, from cells of slightly less and more volume with the shape and atoms relaxed, at 0 K", "program": "dft", "known_error": "In our tests of r²SCAN on three strongly magnetic metals, the net moment's fall with pressure was within 12% of the measured one in two of them, but three times too small in YFe₂, and in 29 crystals whose d ln m/d ln V was 1 or more, another meta-GGA found no magnetic order in half, and typically differed by a factor of two in the rest."}, "notes": ["The remaining notes are on the crystal's structure and ground state.", "r²SCAN can give a metal moments that are too large, or that the real one lacks, and can choose the wrong order."], "structure": {"origin_choice": 2, "cell": {"a": 6.859, "c": 5.701}, "sites": [["Zr", "8f", 0.0885, 0.9115, 0.25], ["Co", "4c", 0.25, 0.25, 0.014], ["H", "4b", 0.75, 0.25, 0], ["H", "16g", 0.0347, 0.1641, 0.0699]], "relaxed_in": "r²SCAN", "starting_structure": "a measured one, of the deuterated compound, from the Crystallography Open Database"}, "values": {"log_moment_slope_with_log_volume": 1.15, "hydrostatic_bulk_modulus_GPa": 144}, "ground_state": {"method": "r²SCAN", "program": "dft", "energy_above_hull_meV_per_atom": 43, "magnetic_order": "ferromagnetic"}, "notes_on_the_results": {"notes": ["With 2% less and more volume (steps of 0.02 in ln V), and the shape and atoms relaxed, in the same magnetic order, the pressure changes by +3.00 and −2.76 GPa, which is a bulk modulus of 144 GPa. Each 1% of volume changes a by 0.34% and c by 0.31%.", "The integral of the spin density's size, which is 0.20 μB per atom, changes by −2.28% when squeezed and by +2.32% when stretched, so d ln m/d ln V is 1.15. The net moment changes by −0.024 and +0.025 μB per formula unit."]}, "run_times": {"this_property": ["r²SCAN relaxation in a fixed cell, 5 runs (32 atoms, 300 k-points, spin-polarised): from 23 s (1 step) to 47 s (4 steps) on 16 vCPUs (AMD EPYC), summing to 3.0 min."]}}